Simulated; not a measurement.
{"formula": "BaMn2As2", "space_group": "I4/mmm", "property": "sound speeds, the Debye temperature, and rough estimates of the thermal conductivity", "method": {"name": "Christoffel's equation for sound, starting from the crystal as relaxed in PBE+U (U = 3.9 eV on Mn)", "program": "dft", "run_in": "PBE+U", "by_quantity": ["Debye temperature, longitudinal speed of sound, transverse speed of sound: PBE+U, from the elastic constants"], "in_general": "The elastic constants, from strained cells in the ground state's own method, give the speeds and the Debye temperature. Cahill's model gives the conductivity of a glass, and Slack's formula a rough one for the crystal, with no scattering calculated and the anharmonicity guessed from Poisson's ratio. In our test on 51 measured crystals, with r²SCAN's elastic constants, Slack's was typically off by a factor of 2.6, either way. The ground state's own program gives the stresses. Our own scripts fit the elastic constants to them, and apply the published formulas."}, "structure": {"cell": {"a": 4.28, "c": 13.703}, "sites": [["Ba", "2a", 0, 0, 0], ["Mn", "4d", 0, 0.5, 0.25], ["As", "4e", 0, 0, 0.3644]], "relaxed_in": "PBE+U (U = 3.9 eV on Mn)", "starting_structure": "a calculated one from the Materials Project"}, "values": {"longitudinal_sound_speed_of_a_polycrystal_in_km/s": 3.73, "shear_sound_speed_of_a_polycrystal_in_km/s": 2.06, "Debye_mean_of_the_sound_speeds_in_km/s": 2.25, "highest_sound_speed_in_any_direction_in_km/s": 4.32, "lowest_sound_speed_in_any_direction_in_km/s": 1.62, "acoustic_impedance_of_a_polycrystal_in_MRayl": 19.6, "Debye_temperature_from_the_elastic_constants_in_K": 229, "least_lattice_thermal_conductivity_at_300_K_by_Cahill's_model_in_W/(m_K)": 0.49, "lattice_thermal_conductivity_at_300_K_by_Slack's_formula_in_W/(m_K)": 3.7}, "notes_on_the_results": {"notes": ["Sound, from the elastic constants by the DFT code's PBE+U: in a polycrystal 3.73 km/s lengthwise and 2.06 in shear, from a bulk modulus of 43.3 GPa, a shear modulus of 22.4 GPa and a density of 5.25 g/cm³. Its acoustic impedance is 19.6 MRayl.", "The three waves' speeds in km/s are 4.32, 2.26 and 1.62 along a; 3.64, 1.62 and 1.62 along c. Over all directions they range from 1.62 to 4.32.", "Debye temperature: 229 K, from a mean speed of 2.25 km/s, which is over the single crystal's directions and weights the slowest waves most.", "Cahill's model gives 0.49 W/(m K) at 300 K for the conductivity that its lattice would have as a glass, which is roughly the least that it could have.", "Slack's formula gives 3.7 W/(m K) at 300 K, for 5 atoms in the primitive cell and a Grüneisen parameter of 1.65, which is only guessed from Poisson's ratio, 0.28. No scattering of phonons was calculated."]}, "run_times": {"this_calculation": ["PBE+U relaxation in a fixed cell for the elastic constants, 4 runs (5 atoms, 400 k-points, spin-polarised): from 14 s (3 steps) to 81 s (4 steps) on 16 vCPUs, summing to 2.6 min.", "PBE+U relaxation in a fixed cell for the elastic constants (5 atoms, 400 k-points, spin-polarised, 2 steps): 27 s on 4 vCPUs (AMD EPYC).", "Together these used 44 vCPU-minutes."]}}